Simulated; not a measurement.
{"formula": "LaPdAlGe2", "space_group": "I-4m2", "property": "electric field gradients and quadrupole couplings", "method": {"name": "r²SCAN", "program": "our DFT code", "known_error": "In our tests on 74 crystals, 83 quadrupole couplings of various elements lay typically 10% from the measured ones, and within 25% four times in five, though small ones can be far off."}, "notes": ["The gradients are for atoms at rest. Vzz is the tensor's principal value of largest size. A coupling is the size of eQVzz/h, for the isotope's tabulated quadrupole moment Q (Stone, IAEA, INDC(NDS)-0833, 2021).", "The gradient at Pd is what is left of large parts that cancel. In our repeats of gradients over 0.3 × 10²¹ V/m² that passed our other checks, our DFT code's and VASP's sizes differed by over a quarter at 3 of 36 sites of Pd and 12 of 55 of Pt."], "caution": "Some of these results are doubtful; see the notes after them.", "structure": {"cell": {"a": 4.217, "c": 11.014}, "sites": [["La", "2a", 0, 0, 0], ["Pd", "2c", 0, 0.5, 0.25], ["Al", "2d", 0, 0.5, 0.75], ["Ge", "4e", 0, 0, 0.3838]], "relaxed_in": "r²SCAN", "starting_structure": "a calculated one from the Alexandria database"}, "values": {"sites": {"La": {"Vzz_1e21_V_per_m2": 1.81, "asymmetry": 0.0, "isotope": "139La", "quadrupole_coupling_size_MHz": 9.03, "highest_NQR_line_MHz": 1.93}, "Pd": {"Vzz_1e21_V_per_m2": -1.65, "asymmetry": 0.0, "isotope": "105Pd", "quadrupole_coupling_size_MHz": 26.3, "highest_NQR_line_MHz": 7.9}, "Al": {"Vzz_1e21_V_per_m2": -0.91, "asymmetry": 0.0, "Vzz_axis": "along c", "isotope": "27Al", "quadrupole_coupling_size_MHz": 3.24, "highest_NQR_line_MHz": 0.972}, "Ge": {"Vzz_1e21_V_per_m2": 9.71, "asymmetry": 0.3, "isotope": "73Ge", "quadrupole_coupling_size_MHz": 46.0, "highest_NQR_line_MHz": 7.61}}}, "ground_state": {"method": "r²SCAN", "program": "our DFT code", "energy_above_hull_meV_per_atom": 88, "magnetic_order": "none"}, "notes_on_the_results": {"notes": ["By Löwdin's projections, Al's p orbital along the axis of Vzz holds 0.70 electrons, and the two across it 0.68 each on average. These counts move charge from anions to cations, so they compare only between sites with like neighbours, and to about 0.03 electron. In our tests an imbalance of under 0.2 electron followed the gradient poorly.", "At La, Pd and Ge, a coarser mesh of k-points may change the gradient by up to a quarter, or by 0.04 × 10²¹ V/m² where it is small."]}, "run_times": {"this_property": ["Our DFT code, r²SCAN single point with electric field gradients, 2 runs (5 atoms): 35 s (1,944 k-points) and 56 s (4,000 k-points) on 4 vCPUs (Intel Xeon).", "Our DFT code, r²SCAN single point (5 atoms, 864 k-points): 20 s on 4 vCPUs (Intel Xeon).", "Together these used 7.4 vCPU-minutes."]}}